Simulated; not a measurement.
{"material": "amorphous Si₅₆Al₃₀B₁₄ oxide", "nominal_atomic_percent": {"Al": 10.79, "B": 5.04, "O": 64.03, "Si": 20.14}, "how_its_cells_were_made": "The learned potential PET-MAD-S 1.6 cooled 6 melts of about 101 atoms (starting temperature 4200 to 4500 K) at 120 K/ps, with its pressure corrected to DFT's, to 45% of their starting temperature, and then to 300 K in a few ps. VASP, in r²SCAN+rVV10 without spin, then relaxed each glass's atoms and volume at 0 K. Springs kept the hot anions from pairing. So fast a quench leaves more disorder than a real glass has, and the composition may really crystallise or unmix.", "cell": "Number 5 of 6. One cell's values scatter about the glass's.", "atoms_in_the_cell": {"Al": 11, "B": 5, "O": 64, "Si": 20}, "structure": {"method": "A learned potential's quench, last relaxed in r²SCAN+rVV10 by our DFT code.", "cubic_cell_side_angstrom": 11.21, "positions_angstrom": {"Al": [[9.15, 1.21, 9.67], [10.3, 2.87, 3.07], [1.56, 8.38, 10.44], [6.41, 7.72, 9.96], [7.83, 3.97, 1.23], [5.55, 4.02, 6.27], [3.38, 0.03, 0.01], [8.47, 2.14, 6.55], [5.83, 10.18, 0.9], [5.69, 1.86, 4.72], [0.81, 0.23, 2.92]], "B": [[0.68, 10.03, 0.62], [6.99, 2.71, 8.53], [3.0, 10.86, 8.31], [4.98, 10.58, 4.42], [9.26, 5.78, 0.02]], "O": [[4.04, 10.02, 1.29], [11.2, 7.16, 2.5], [5.22, 6.54, 9.81], [2.23, 5.86, 2.03], [6.92, 10.17, 2.22], [0.69, 2.03, 2.68], [7.02, 1.22, 5.85], [9.3, 1.69, 3.9], [2.93, 5.43, 9.11], [4.45, 9.47, 3.83], [7.39, 4.84, 2.66], [7.1, 10.24, 7.63], [3.44, 0.1, 9.49], [10.46, 4.32, 3.95], [2.74, 9.53, 8.07], [2.96, 3.38, 2.2], [2.85, 7.36, 10.82], [8.69, 6.03, 5.04], [1.83, 10.06, 11.09], [6.31, 2.63, 9.69], [2.02, 4.97, 6.69], [9.38, 9.08, 2.17], [5.15, 0.56, 3.77], [3.94, 5.01, 0.29], [1.62, 6.4, 4.45], [2.35, 8.35, 2.68], [4.71, 5.16, 2.82], [8.18, 1.95, 8.31], [8.08, 5.12, 11.16], [8.47, 10.35, 4.3], [2.4, 10.92, 3.15], [9.31, 7.06, 0.52], [10.89, 5.73, 6.16], [10.14, 2.52, 10.21], [9.2, 3.61, 6.11], [6.17, 6.04, 4.75], [6.08, 3.58, 4.54], [9.34, 9.19, 7.15], [6.72, 3.44, 7.4], [5.31, 10.46, 5.76], [7.62, 7.9, 8.79], [7.22, 7.95, 6.22], [0.46, 10.12, 7.01], [10.03, 0.0, 8.82], [0.14, 8.71, 0.44], [3.39, 3.07, 8.11], [2.48, 1.29, 0.77], [11.05, 10.95, 4.24], [0.91, 3.43, 0.53], [5.34, 0.56, 0.14], [7.54, 7.98, 3.63], [9.57, 0.55, 6.27], [7.88, 0.79, 10.76], [10.44, 5.15, 10.91], [0.66, 8.32, 8.99], [6.72, 2.67, 1.04], [1.52, 7.64, 6.64], [4.51, 2.43, 5.95], [5.34, 0.97, 7.82], [9.59, 3.34, 1.46], [2.88, 0.56, 7.24], [6.19, 8.97, 11.02], [4.55, 5.17, 6.97], [0.13, 10.92, 1.41]], "Si": [[9.6, 0.26, 4.58], [10.26, 7.95, 1.46], [1.31, 8.87, 7.64], [3.22, 4.68, 7.73], [9.81, 4.88, 5.31], [8.04, 9.4, 3.04], [7.46, 7.04, 4.93], [3.95, 1.76, 7.37], [10.18, 10.56, 7.39], [1.82, 2.5, 1.49], [1.21, 6.19, 6.0], [6.54, 1.65, 11.02], [1.55, 6.96, 2.96], [10.58, 3.57, 0.08], [6.21, 0.06, 6.81], [3.28, 9.67, 2.73], [6.11, 4.94, 3.56], [3.47, 4.87, 1.82], [3.75, 6.13, 10.32], [7.82, 8.77, 7.48]]}}, "density": {"method": "The volume that VASP's r²SCAN+rVV10 gave after the learned potential's quench.", "known_error": "It was 4% from the measured density (root mean square) in 45 oxide glasses and dense films.", "g_per_cm3": 2.28}, "thermal_conductivity": {"method": "Calculated by the harmonic theory of Allen and Feldman, in r²SCAN+rVV10 without spin, by our plane-wave PAW DFT code. That relaxed the cell's atoms again at its volume, to 0.003 eV/Å, and found its force constants by perturbation theory, at 500 eV and Γ. They were interpolated to 4×4×4 wavevectors, with the long-ranged forces of the Born charges. A mode's diffusivity sums its couplings to the others by the heat flux, and we gave that sum's delta function a Gaussian's standard deviation of 1.5 meV, which is four spacings of the lower half of the modes. The modes have Bose–Einstein statistics, and the structure is frozen at every temperature. Anharmonicity, the long free paths of sound waves, any electrons' heat and a film's interfaces are left out.", "known_error": "It usually reads low, and it failed its check on films. For about 55 bulk oxide glasses at room temperature, it gave a median 0.8 of the measured value, and 0.65 to 1.1 for eight in ten. About a quarter of those were measured as diffusivities, which we multiplied by our own heat capacities. For 19 oxide and nitride films the median was 0.8 too, but that range was 0.5 to 1.6, and it predicted the changes between one laboratory's films no better than assuming none. In–Zn and In–Ga–Zn oxides read 0.45 to 0.75, and no oxide of Hf or Zr could be checked. Other temperatures are nearly unchecked, and the cold values can be much lower still, as Si₃N₄'s was at 100 K.", "cautions": ["Some of these results are doubtful; see the notes after them."], "at_300_k_w_per_m_k": 0.929, "along_x_y_and_z_at_300_k_w_per_m_k": [0.871, 0.999, 0.917], "by_temperature_w_per_m_k": {"100 K": 0.465, "150 K": 0.646, "200 K": 0.772, "250 K": 0.862, "300 K": 0.929, "400 K": 1.02, "500 K": 1.07, "600 K": 1.11}, "notes_on_the_results": {"cautions": ["In this cell, some interpolated modes away from Γ are imaginary, and are left out."]}}, "dielectric_response": {"method": "Perturbation theory in r²SCAN+rVV10 by our DFT code, on a shifted 2×2×2 mesh, with the ions' part from the harmonic modes at Γ. One soft mode can dominate that part in a cell.", "known_error": "These weren't themselves checked against measurements. In 356 oxide cells both constants were a median 2% above those of a method in VASP, whose static constant erred by about 25% against measured oxides. That one was 1.6 to 1.8 times too high for five of nine films with much La or Zr, and only 0.4 to 0.6 of the four highest measured constants, those of Nb₂O₅, SrTa₂O₆, LaLuO₃ and a bismuth borate.", "electronic_dielectric_constant": 2.23, "static_dielectric_constant": 4.9, "mean_born_charges_e": {"Al": 2.65, "B": 2.06, "O": -1.62, "Si": 3.21}}, "run_times": ["r²SCAN+rVV10 relaxation, perturbation theory with a field and Allen–Feldman sums in our DFT code (100 atoms): 375 s on 16 vCPUs (AMD EPYC)."]}